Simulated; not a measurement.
{"formula": "RhAs2", "space_group": "P2_1/c", "property": "point defect", "of": {"defect": "N on As's site", "site": ["As", "4e", 0.1614, 0.1291, 0.8182]}, "method": {"name": "r²SCAN supercell at one k-point, searched from several starting structures in PBEsol, corrected for its size, and set against HSE06's band edges", "program": "VASP 6.6.1, with our DFT code for the band edges and the permittivity, and pydefect 0.10.1 for the correction", "known_error": "This sort of defect wasn't checked systematically, but donors' levels deeper than 0.1 eV were 0.4 eV from measured ones on average, and anion vacancies' 0.6 eV; formation energies were 0.5 eV off for Schottky and Frenkel pairs, nearly all in halides, and a like calculation of neutral oxygen vacancies was 0.8 eV off."}, "notes": ["N₂ is taken as no richer than at 1000 K and 1 bar, and all else is at 0 K."], "caution": "Some of these results are doubtful; see the notes after them.", "structure": {"cell": {"a": 6.092, "b": 6.106, "c": 6.178, "beta": 114.17}, "sites": [["Rh", "4e", 0.2278, 0.0009, 0.2114], ["As", "4e", 0.1614, 0.1291, 0.8182], ["As", "4e", 0.3434, 0.6274, 0.1311]], "relaxed_in": "r²SCAN", "starting_structure": "a calculated one from the Materials Project"}, "values": {"host_band_gap_eV": 0.72, "stable_charges": [0], "transition_levels": [], "formation_energy_with_fermi_level_at_valence_band_top_eV": {"+2": 3.67, "0": 3.31}, "formation_energy_with_fermi_level_in_mid_gap_eV": 3.31, "growth_for_these_energies": {"favours_the_defect": "most", "chemical_potentials_from_elements_at_0_K_eV": {"N": -1.03, "As": -0.61}, "in_equilibrium_with": ["N₂ gas at 1000 K and 1 bar", "solid Rh₂As from the Materials Project"]}}, "ground_state": {"method": "r²SCAN", "program": "our DFT code", "energy_above_hull_meV_per_atom": 0, "magnetic_order": "none"}, "notes_on_the_results": {"notes": ["Charges from +2 to −2 were calculated, in a supercell of 72 atoms whose images lie 11.3 Å apart. There, at one mean-value k-point, away from Γ, VASP relaxed 14 defect structures with PBEsol, and then, with r²SCAN, the best at each charge that the defect held. A relaxation stops, often at its first step in the second functional, once it is predicted to gain under 4 meV more in the first or 8 meV in the second, and that gain is counted. One that runs out of steps may have up to 50 meV left. The size correction (after Kumagai and Oba) uses a static permittivity of 28 to 30 by axis, from our DFT code's perturbation theory with r²SCAN. That functional gives this crystal a direct gap of only 0.54 eV, so the permittivity is a rough one, from a coarse k-mesh that avoids the points of high symmetry. Of two sites it is on the one that is lowest at a charge of 0, by 0.48 eV in PBEsol. Its other charges were started only there, and on another site its levels may differ.", "Aligned by the mean electrostatic potential, HSE06's valence-band top lies 0.19 eV below r²SCAN's, and its conduction-band bottom 0.11 eV above r²SCAN's, whose gap is 0.43 eV with the supercell's settings. Unless it is said below, a deep level stays put while those edges move, so its depth changes by that edge's shift.", "The defect is neutral at every Fermi level, with no level in the gap. No positive state was found to be stable in the gap (though the crossing (+2/0) lies only 0.18 eV inside the valence band).", "At a charge of 0, it has 1 As at 2.02 Å and 3 Rh at 2.19 to 2.43 Å, where As had 3 Rh at 2.43 Å and 1 As at 2.46 Å.", "At a charge of +2, where it isn't stable, the last carriers may be the band's own, which only so small a cell holds near the defect. An electron that might trap itself beside it wasn't sought. Only the nearest neighbours are listed, so longer bonds may be left out.", "The remaining notes are on the crystal's structure and ground state.", "An estimate puts this formula's other structure higher. It rests on a stored DFT result in ABINIT's r²SCAN, shifted by a fit to the scale of our DFT code's r²SCAN. Only the shift depends on a structure that a learned potential relaxed.", "In r²SCAN, a gap as narrow as this crystal's is often half the real one, or less."]}, "run_times": {"this_property": ["Our DFT code, r²SCAN single point (12 atoms, 48 k-points): 6 s on 4 vCPUs (AMD EPYC).", "Our DFT code, HSE06 single point with band energies (12 atoms, 72 k-points, bands at 7 k-points): 2.9 min on 16 vCPUs (AMD EPYC).", "Our DFT code, r²SCAN single point with band energies (12 atoms, 96 k-points, bands at 4 k-points): 9 s on 4 vCPUs (AMD EPYC).", "Our DFT code, r²SCAN DFPT permittivity and Born charges with their ground state (12 atoms, 40 k-points): 3.3 min on 16 vCPUs (AMD EPYC).", "Our DFT code, r²SCAN DFPT Γ-point phonons with their ground state (12 atoms, 40 k-points): 11 min on 16 vCPUs (AMD EPYC).", "pydefect, finite-size charge corrections, 13 runs: 2 to 3 s each on 4 vCPUs (AMD EPYC), summing to 32 s.", "Its runs, timed or not, include those on the perfect crystal, and any on an element, but not those behind its hull of competing phases."]}}